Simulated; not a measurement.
{"material": "YAu on 4H-SiC(0001)", "family": "contacts to silicon carbide", "design": {"semiconductor": "4H-SiC", "face": "(0001)", "contact": "YAu"}, "name": "YAu on 4H-SiC(0001)", "semiconductor": "4H-SiC", "semiconductor_face": "(0001)", "contact": "YAu", "contact_structure": "relaxed from COD 1510318", "contact_space_group": "Pm-3m", "spin": "none, so any magnetic order is left out", "terminating_element": null, "segregated_element": null, "method": "Periodic cells of alternating semiconductor and contact, each with two interfaces and its own orientation of the contact, which takes the strain. The learned potential PET-MAD chose each cell's endings and arrangement. Our DFT code then relaxed all but the semiconductor's middle in r²SCAN (PAW, 480 eV). A barrier joins r²SCAN's Fermi level to the bulk's HSE06 band edges through the electrostatic potential in that middle, with spin–orbit coupling in the valence edge. It is the named face's, and the interface energy is the mean of that face's and the opposite one's. The interface energy is against the bulk semiconductor and the strained contact, whose strain energy is the learned potential's, at the chemical potentials given, which are in the middle of any range that is left free, and against the pure element for any added atoms. That with no reservoir has each cell at the potentials that favour it least, of those that the two crystals allow. A relaxation has settled once its forces are under 0.12 eV/Å and the next step promises under 0.03 eV, or once they are under 0.35 eV/Å and two steps have gained under 0.03 eV.", "check_against_measurements": {"summary": "This method failed its comparison with measurements on such contacts. Against 8 published barriers of cleanly laid or reacted contacts on bare 6H-SiC, it was 0.39 eV off (root mean square), and 0.18 eV too high on average. Seven more, on oxygen-covered 3C-SiC, were 0.71 eV too low. Over all 15, the difference between two contacts was 0.51 eV off, which is worse than the 0.41 eV of predicting none, and had the right sign in only 12 of 23 pairs that differ by 0.2 eV or more. Most compounds, and interface energies, are unchecked. The calculated gaps are 0.11 to 0.14 eV under the measured ones in Hara's thesis (Kyoto University). So these values are this method's, and aren't known to be a real contact's.", "properties": {}}, "notes": ["with one cell, the barrier is that of the arrangement found, and another search could give a different one", "on this polar face the barrier is rough, as the potential's slope in the semiconductor's middle is followed in a straight line to the face", "every interface is clean and at 0 K; the search lets the outer 3 to 4 Å of each crystal mix, which for a reactive metal can take up most or all of the contact, as that may be only 11 Å thick", "the search is short and can miss the lowest arrangement, and the barriers have no image lowering or band bending", "the k-mesh is shifted to leave out the zone's centre, so states at a band's very edge aren't sampled; a negative barrier means that the Fermi level lies in the band, and its size is rough", "VASP supplied the band edges' small steps from the k-mesh to the true extrema, and the spin–orbit shift", "the search could add or remove outer atoms, so the element that meets the contact needn't be the one that usually ends this face"], "electron_barrier_eV": 1.54, "hole_barrier_eV": 1.6, "hse06_band_gap_eV": 3.14, "interface_energy_J_per_m2": 1.28, "interface_energy_with_no_reservoir_J_per_m2": 1.28, "values_are": "means over the cells", "cells_without_a_result": 0, "barrier_standard_error_eV": 0.27, "barrier_standard_error_is": "from the 0.27 eV by which such a contact's cells usually scatter", "chemical_potentials_against_the_elements_eV": {"Si": -0.36, "C": -0.36, "Y": -0.94, "Au": -0.94}, "cells": [{"contact_face": "(100)", "contact_strains_percent": [5.1, 1.1], "area_angstrom2": 41.0, "formula": "C45Au12Si45Y12", "electron_barrier_eV": 1.54, "hole_barrier_eV": 1.6, "interface_energy_J_per_m2": 1.28, "rough_electron_barrier_at_the_opposite_face_eV": 1.64, "k_mesh": [6, 4, 1], "largest_force_eV_per_angstrom": 0.068, "relaxation_settled": true, "thickest_mixed_layer_angstrom": 0.0, "contact_atoms": 24, "contact_atoms_over_3.6_angstrom_from_the_semiconductors": 18, "structure_from_the_learned_potential": {"lattice_angstrom": [[0.0, 5.327, 0.0], [-7.689, -2.664, 0.0], [2.109, -0.726, 36.855]], "species": ["Au", "Au", "Au", "Y", "Y", "Y", "C", "C", "C", "C", "C", "Si", "Si", "Si", "Si", "Si", "C", "C", "C", "C", "C", "Si", "Si", "Si", "Si", "Si", "C", "C", "C", "C", "C", "Si", "Si", "Si", "Si", "Si", "C", "C", "C", "C", "C", "Si", "Si", "Si", "Si", "Si", "C", "C", "C", "C", "C", "Si", "Si", "Si", "Si", "Si", "C", "C", "C", "C", "C", "Si", "Si", "Si", "Si", "Si", "C", "C", "C", "C", "C", "Si", "Si", "Si", "Si", "Si", "C", "C", "C", "C", "C", "Si", "Si", "Si", "Si", "Si", "C", "C", "C", "C", "C", "Si", "Si", "Si", "Si", "Si", "Au", "Au", "Au", "Y", "Y", "Y", "Au", "Au", "Au", "Y", "Y", "Y", "Au", "Au", "Au", "Y", "Y", "Y"], "cartesian_positions_angstrom": [[-0.99, 3.792, -14.171], [-3.631, 1.125, -14.168], [-6.149, -1.373, -14.131], [-6.157, 1.285, -12.38], [-3.441, 3.676, -12.243], [-1.183, 1.011, -12.242], [-3.05, -0.038, -10.467], [-1.57, 2.626, -10.467], [-4.653, 2.663, -10.426], [-7.658, 2.662, -10.426], [-6.154, 0.06, -10.344], [-3.111, 1.73, -9.816], [-1.509, 4.394, -9.815], [-7.658, -0.862, -9.77], [-4.65, -0.862, -9.769], [-6.154, 1.828, -9.674], [-3.081, 1.764, -7.902], [-1.534, 4.428, -7.901], [-0.009, 1.776, -7.875], [-4.607, -0.888, -7.875], [-6.153, 1.788, -7.815], [-3.07, 3.54, -7.263], [-1.544, 0.877, -7.264], [-0.009, 3.55, -7.233], [-4.606, 0.886, -7.234], [-6.152, -1.76, -7.225], [-1.539, 0.884, -5.362], [-6.151, -1.77, -5.34], [-7.692, 0.887, -5.344], [-3.074, 3.548, -5.361], [-4.61, 0.887, -5.345], [-7.694, -0.889, -4.724], [-4.609, -0.888, -4.724], [-6.151, 1.776, -4.725], [-1.54, 4.439, -4.728], [-3.072, 1.775, -4.728], [-7.69, -0.888, -2.836], [-4.614, -0.888, -2.836], [-6.152, 1.776, -2.836], [-1.538, 4.44, -2.836], [-3.076, 1.776, -2.836], [-6.152, 0.0, -2.205], [-3.076, 0.0, -2.205], [-4.614, 2.664, -2.205], [0.0, 0.0, -2.205], [-1.538, 2.664, -2.205], [-6.152, 0.0, -0.312], [-3.076, 0.0, -0.312], [-4.614, 2.664, -0.312], [0.0, 0.0, -0.312], [-1.538, 2.664, -0.312], [-7.69, -0.888, 0.312], [-4.614, -0.888, 0.312], [-6.152, 1.776, 0.312], [-1.538, 4.44, 0.312], [-3.076, 1.776, 0.312], [-7.69, -0.888, 2.199], [-4.614, -0.888, 2.199], [-6.152, 1.776, 2.199], [-1.538, 4.44, 2.199], [-3.076, 1.776, 2.199], [-1.538, 0.888, 2.83], [-6.152, -1.776, 2.83], [-7.69, 0.888, 2.83], [-3.076, 3.552, 2.83], [-4.614, 0.888, 2.83], [-1.537, 0.888, 4.729], [-6.153, -1.773, 4.728], [-7.692, 0.889, 4.728], [-3.074, 3.553, 4.729], [-4.611, 0.891, 4.728], [-7.692, -0.886, 5.348], [-4.612, -0.886, 5.343], [-6.153, 1.777, 5.342], [-1.538, 4.44, 5.353], [-3.072, 1.778, 5.349], [-6.153, 1.773, 7.234], [-4.609, -0.891, 7.235], [-0.004, 1.779, 7.245], [-3.069, 1.78, 7.246], [-1.538, 4.444, 7.255], [-6.149, -0.006, 7.852], [-4.615, 2.658, 7.853], [-7.683, 2.67, 7.867], [-3.08, 0.007, 7.871], [-1.536, 2.67, 7.888], [-6.144, -0.022, 9.739], [-4.624, 2.645, 9.741], [-7.675, -2.65, 9.767], [-3.092, 0.016, 9.775], [-1.537, 2.684, 9.808], [-6.154, 1.746, 10.388], [-4.614, -0.915, 10.397], [-1.537, 4.485, 10.401], [-3.081, 1.797, 10.449], [-7.685, -0.873, 10.451], [-6.628, 0.492, 12.58], [-4.056, 3.138, 12.575], [-1.475, 0.341, 12.619], [-1.498, 3.055, 13.914], [-4.049, 0.427, 13.919], [-6.61, -2.233, 13.965], [-1.487, 0.434, 15.747], [-6.616, 0.42, 15.76], [-4.051, 3.09, 15.777], [-1.48, 3.084, 17.501], [-6.616, -2.244, 17.522], [-4.046, 0.425, 17.471], [-1.472, 0.409, 19.326], [-6.629, 0.41, 19.327], [-4.047, 3.111, 19.305], [-1.491, 3.08, 21.041], [-6.597, -2.246, 21.048], [-4.045, 0.449, 20.962]]}, "structure_relaxed_in_r2scan": {"lattice_angstrom": [[0.0, 5.327, 0.0], [-7.689, -2.664, 0.0], [2.109, -0.738, 36.787]], "species": ["Au", "Au", "Au", "Y", "Y", "Y", "C", "C", "C", "C", "C", "Si", "Si", "Si", "Si", "Si", "C", "C", "C", "C", "C", "Si", "Si", "Si", "Si", "Si", "C", "C", "C", "C", "C", "Si", "Si", "Si", "Si", "Si", "C", "C", "C", "C", "C", "Si", "Si", "Si", "Si", "Si", "C", "C", "C", "C", "C", "Si", "Si", "Si", "Si", "Si", "C", "C", "C", "C", "C", "Si", "Si", "Si", "Si", "Si", "C", "C", "C", "C", "C", "Si", "Si", "Si", "Si", "Si", "C", "C", "C", "C", "C", "Si", "Si", "Si", "Si", "Si", "C", "C", "C", "C", "C", "Si", "Si", "Si", "Si", "Si", "Au", "Au", "Au", "Y", "Y", "Y", "Au", "Au", "Au", "Y", "Y", "Y", "Au", "Au", "Au", "Y", "Y", "Y"], "cartesian_positions_angstrom": [[-0.982, 3.799, -14.219], [-3.64, 1.125, -14.216], [-6.158, -1.358, -14.156], [-6.158, 1.326, -12.358], [-3.417, 3.678, -12.21], [-1.196, 1.015, -12.215], [-3.044, -0.025, -10.466], [-1.572, 2.639, -10.468], [-4.651, 2.656, -10.428], [-7.654, 2.655, -10.431], [-6.152, 0.055, -10.351], [-3.108, 1.739, -9.803], [-1.508, 4.403, -9.804], [-7.651, -0.862, -9.777], [-4.653, -0.862, -9.775], [-6.152, 1.816, -9.672], [-3.08, 1.765, -7.893], [-1.534, 4.428, -7.893], [-0.007, 1.775, -7.879], [-4.607, -0.889, -7.877], [-6.152, 1.785, -7.818], [-3.073, 3.542, -7.26], [-1.542, 0.879, -7.261], [-0.009, 3.548, -7.236], [-4.606, 0.884, -7.236], [-6.152, -1.764, -7.231], [-1.539, 0.884, -5.357], [-6.152, -1.769, -5.341], [-7.693, 0.886, -5.344], [-3.075, 3.547, -5.357], [-4.611, 0.886, -5.344], [-7.693, -0.889, -4.724], [-4.61, -0.889, -4.724], [-6.152, 1.776, -4.726], [-1.541, 4.438, -4.727], [-3.073, 1.774, -4.727], [-7.69, -0.888, -2.836], [-4.614, -0.888, -2.836], [-6.152, 1.776, -2.836], [-1.538, 4.44, -2.836], [-3.076, 1.776, -2.836], [-6.152, 0.0, -2.205], [-3.076, 0.0, -2.205], [-4.614, 2.664, -2.205], [0.0, 0.0, -2.205], [-1.538, 2.664, -2.205], [-6.152, 0.0, -0.312], [-3.076, 0.0, -0.312], [-4.614, 2.664, -0.312], [0.0, 0.0, -0.312], [-1.538, 2.664, -0.312], [-7.69, -0.888, 0.312], [-4.614, -0.888, 0.312], [-6.152, 1.776, 0.312], [-1.538, 4.44, 0.312], [-3.076, 1.776, 0.312], [-7.69, -0.888, 2.199], [-4.614, -0.888, 2.199], [-6.152, 1.776, 2.199], [-1.538, 4.44, 2.199], [-3.076, 1.776, 2.199], [-1.538, 0.888, 2.83], [-6.152, -1.776, 2.83], [-7.69, 0.888, 2.83], [-3.076, 3.552, 2.83], [-4.614, 0.888, 2.83], [-1.538, 0.886, 4.728], [-6.153, -1.774, 4.726], [-7.692, 0.888, 4.726], [-3.072, 3.551, 4.726], [-4.611, 0.89, 4.726], [-7.693, -0.887, 5.353], [-4.61, -0.888, 5.345], [-6.154, 1.776, 5.344], [-1.538, 4.439, 5.361], [-3.071, 1.777, 5.354], [-6.156, 1.771, 7.228], [-4.607, -0.892, 7.23], [-0.006, 1.779, 7.246], [-3.068, 1.779, 7.248], [-1.537, 4.444, 7.262], [-6.146, -0.011, 7.853], [-4.619, 2.654, 7.851], [-7.681, 2.671, 7.878], [-3.083, 0.008, 7.882], [-1.536, 2.671, 7.905], [-6.135, -0.028, 9.739], [-4.631, 2.639, 9.734], [-7.673, -2.65, 9.783], [-3.09, 0.017, 9.79], [-1.537, 2.689, 9.836], [-6.158, 1.736, 10.399], [-4.605, -0.928, 10.41], [-1.536, 4.495, 10.43], [-3.093, 1.805, 10.464], [-7.675, -0.868, 10.465], [-6.652, 0.54, 12.6], [-4.022, 3.179, 12.594], [-1.489, 0.294, 12.643], [-1.494, 3.049, 13.968], [-4.062, 0.461, 13.923], [-6.604, -2.192, 13.934], [-1.478, 0.447, 15.719], [-6.622, 0.38, 15.746], [-4.056, 3.078, 15.751], [-1.492, 3.073, 17.504], [-6.616, -2.255, 17.475], [-4.048, 0.42, 17.46], [-1.469, 0.392, 19.246], [-6.628, 0.402, 19.245], [-4.049, 3.127, 19.246], [-1.491, 3.078, 21.001], [-6.603, -2.253, 20.988], [-4.048, 0.456, 20.922]]}}], "run_times": ["structure search with the learned potential PET-MAD, 2 runs (64 to 114 atoms): 356 to 517 s each on 16 vCPUs (AMD EPYC).", "r²SCAN relaxation in our DFT code (114 atoms): 111 s on 16 vCPUs (Intel Xeon).", "r²SCAN single point in our DFT code (114 atoms): 282 s on 16 vCPUs (AMD EPYC)."]}